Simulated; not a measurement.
{"formula": "K3SnBr6", "space_group": "R-3", "property": "Mössbauer parameters", "of": {"nucleus": "119Sn"}, "method": {"name": "r²SCAN+rVV10", "program": "dft", "known_error": "In our tests its isomer shifts missed 27 measured ones by 0.12 mm/s on average, and its splittings were typically a quarter off, and too large for tin(II)."}, "notes": ["The parameters are for atoms at rest. Velocities are for the γ ray of 23.87 keV. The splitting has the sign of eQVzz, for the excited level's tabulated quadrupole moment Q of −132 mb (Stone, IAEA, INDC(NDS)-0833, 2021). A site's number counts its element's sites in the structure's order.", "The isomer shift is against CaSnO₃ or SnO₂, from the density at the nucleus by a straight line that is fitted to the measured shifts of 27 sites. How well it ranks similar crystals hasn't been tested.", "Spin–orbit coupling is left out, which can move the gradients at and beside Sn. In our tests it moved some heavy elements' by next to nothing, and Bi's in Bi₂Se₃ by over half."], "caution": "The crystal's structure or ground state is in some doubt; see the notes after the results.", "structure": {"cell": {"a": 12.595, "c": 16.149}, "sites": [["K", "18f", 0.0567, 0.46, 0.3804], ["Sn", "3a", 0, 0, 0], ["Sn", "3b", 0, 0, 0.5], ["Br", "18f", -0.0121, 0.1901, 0.8977], ["Br", "18f", 0.0504, 0.1882, 0.4037]], "relaxed_in": "r²SCAN+rVV10", "starting_structure": "a calculated one from the Alexandria database"}, "values": {"sites": {"Sn1": {"isomer_shift_mm_per_s": 4.25, "quadrupole_splitting_mm_per_s": -0.08, "Vzz_1e21_V_per_m2": 0.92, "asymmetry": 0, "Vzz_axis": "along c"}, "Sn2": {"isomer_shift_mm_per_s": 1.05, "quadrupole_splitting_mm_per_s": 0.05, "Vzz_1e21_V_per_m2": -0.64, "asymmetry": 0, "Vzz_axis": "along c"}}, "mean_isomer_shift_mm_per_s": 2.65}, "ground_state": {"method": "r²SCAN+rVV10", "program": "dft", "energy_above_hull_meV_per_atom": 67, "magnetic_order": "none"}, "notes_on_the_results": {"notes": ["By Löwdin's projections, Sn1's valence shell holds 1.95 s and 1.47 p electrons, of which the p orbital along the axis of Vzz holds 0.47 electrons, and the two across it 0.50 each on average; Sn2's valence shell holds 1.17 s and 1.86 p electrons, of which the p orbital along the axis of Vzz holds 0.63 electrons, and the two across it 0.61 each on average. These counts move charge from anions to cations, so they compare only between sites with like neighbours, and to about 0.03 electron. In our tests an imbalance of under 0.2 electron followed the gradient poorly. In a few test crystals an s electron was worth about +3.6 mm/s of shift, and a p electron −0.4.", "The remaining notes are on the crystal's structure and ground state.", "In r²SCAN+rVV10, a gap as narrow as this crystal's is often half the real one, or less."]}, "run_times": {"this_property": ["r²SCAN+rVV10 single point with electric field gradients (20 atoms, 54 k-points): 15 s on 16 vCPUs (Intel Xeon).", "r²SCAN+rVV10 single point (20 atoms, 54 k-points): 23 s on 16 vCPUs (Intel Xeon).", "Together these used 10 vCPU-minutes."]}}